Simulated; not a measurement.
{"film": "amorphous In–Ga–Zn oxide (In:Ga:Zn = 3:1:1)", "defect": "an oxygen vacancy", "method": "Plane-wave PAW DFT in VASP 6.6.1, with the potentials In_d, Ga_d_GW, Zn, O and H, at 450 eV, in a periodic amorphous cell of about 72 metal atoms, made self-consistent at the one k-point (¼, ¼, ¼). Each run begins with a rough one in PBEsol, which in a charged cell gives a BRMIX warning, as it starts from neutral atoms. Every run is a single point at a structure that r²SCAN relaxed in our DFT code, in a cell that a learned potential had quenched. A defect's structure is a minimum from a search about one site. It needn't be the lowest there, nor its charge the stable one. The cell has one defect for about 100 O, and a uniform background cancels any charge. Its O are matched to the perfect film's by the least movement, which also names any vacant site, and a distance from the defect is from the nearest of that site and its H. The O K edge is the absorption of X-rays by one O's 1s electron, in the dipole approximation, as the mean of three polarisations. The cell is made self-consistent, without spin, with a whole 1s electron or half of one taken from that O and from the cell, in the meta-GGA r²SCAN or LAK. With that density held, the empty levels are found at four special k-points. A line's energy is its level, plus the cost in total energy of the whole hole in the same functional, plus one constant for each method, which puts crystalline ZnO's highest peak at 537.6 eV, the median of seven published spectra, which span 1.1 eV. Lines are Gaussians, 1 eV wide at half height, and there are no vibrations or excitations of a second electron. Everything is for 528 to 548 eV. The edge is where the cross-section first reaches 0.25 Mb, the mean energy is weighted by it, and a peak is a maximum that stands out by 3% of the highest. An initial-state shift is the depth of r²SCAN's 1s level with no hole, less the mean in the perfect cell. For that, the levels of the half of the atoms that lie furthest from the defect are aligned with the perfect cell's. The O is the hydroxyl's, or at a vacancy the one within 4 Å whose level the vacancy changes most, up or down. It's compared with the O at the same site of the perfect film. A film's spectrum would be the mean over all its O. The initial-state shifts aren't corrected for the charged defect's periodic images or background. In, Ga and Zn count as bonded to O within 2.65, 2.35 and 2.5 Å, and to H within 2.45, 2.2 and 2.25, and H to O within 1.3.", "film's_making": "The film is modelled by 8 cubic, periodic and stoichiometric cells of 168 atoms, with no surface and no hydrogen of their own. A learned potential cooled each from a melt, at 10 K/ps from 1,900 to 700 K, at no pressure. r²SCAN relaxed the cells to zero pressure, though a cube keeps a shear stress of about 1 GPa, and aged them: it put a vacancy (neutral, and +2) or a proton at each O, or a hydride beside each metal atom, relaxed, undid that and relaxed again, and kept any form that was over 0.04 eV lower with no O–O or metal–metal bond. A wider search can still find lower ones. A sputtered or ALD film isn't made so, and its structure may differ.", "known_errors": "At three sites in r²SCAN with a whole hole, a 3×3×3 mesh in place of the four k-points changed the cross-section by 1% on average, and moved the edge and peaks by at most 0.1 eV, though a faint peak can come or go. No larger cell was tried, and no second code has repeated a spectrum.", "lab_check": "Six measured peaks of crystalline β-Ga₂O₃, In₂O₃ and Mg(OH)₂ were compared with our nearest ones. On the scale that we had fixed beforehand, from the highest peaks of ZnO and MgO, r²SCAN's with a whole hole were 1.0 eV off on average, or 30% of the peaks' spacing, which misses our bar of 15%. That matched different peaks of MgO, so after seeing the spectra we set the scale here on ZnO alone. On it the miss is 0.5 eV (15%) with a whole hole in either functional, which is no fresh test. Half a hole does as well on the oxides, but gives no separate first peak in the hydroxide. The heights weren't checked, and we found no measured spectrum of a film like these or of a defect.", "series": "O K edges: oxygen vacancies in amorphous In–Ga–Zn oxide (In:Ga:Zn = 3:1:1)", "cell": {"name": "cell 2, site 159", "atoms_with_no_defect": "In42 Ga14 Zn14 O98", "side_Å": 12.91, "film's_density_g/cm³": 6.27}, "charge": "+2", "metals_about_the_vacant_site_in_the_perfect_film": "In2Zn2", "atoms_within_4_Å_of_the_defect_or_described_below,_by_their_numbers_in_this_cell,_xyz_in_Å": "the vacant site: 0.00 0.00 0.00; O 148: -1.40 0.82 0.50; In 30: -0.52 -0.40 2.15; In 21: -1.27 1.17 -1.56; Zn 65: 2.21 0.79 0.21; O 96: -1.82 -0.91 -1.59; O 141: 2.45 -1.06 0.42; Zn 62: -0.46 -2.33 -1.45; O 153: 1.35 0.28 2.66; Zn 60: -2.90 -0.88 0.20; O 131: 1.82 2.66 0.46; O 118: 0.05 0.77 -3.20; O 166: -2.25 -1.41 1.98; O 87: 2.70 1.10 -1.70; O 81: -0.23 3.01 -1.66; O 85: 1.08 -2.20 -2.47; In 5: -1.79 2.54 1.70; O 90: 0.59 -2.50 2.52; O 162: -0.97 -3.56 -0.12; O 79: -1.36 1.19 3.25; In 0: 2.11 -0.37 -3.10; In 38: 2.49 -1.56 2.46", "O": "atom 96", "is": "the most changed O within 4 Å", "neighbours_(and_how_many_O_each_metal_has)": "Ga at 1.89 Å (4 O), Zn at 1.97 Å (3 O), Zn at 2.09 Å (5 O), In at 2.16 Å (5 O)", "from_the_defect_Å": 2.58, "in_the_perfect_film": "Ga at 1.84 Å (4 O), Zn at 2.04 Å (4 O), Zn at 2.07 Å (5 O), In at 2.15 Å (6 O)", "moved_from_there_Å": 0.16, "initial-state_shift_in_r²SCAN_eV": 0.93, "of_which_the_change_from_the_perfect_film_eV": 0.58, "absorption_in_the_perfect_film": {"cross-section_in_Mb_at_every_0.5_eV_from_528_eV": {"r²SCAN, whole hole": "0.00 0.00 0.00 0.00 0.00 0.00 0.01 0.04 0.11 0.19 0.33 0.61 0.91 1.03 1.10 1.06 0.94 0.95 0.92 0.93 0.98 0.89 0.79 0.67 0.57 0.52 0.47 0.41 0.33 0.29 0.28 0.30 0.29 0.31 0.29 0.26 0.28 0.35 0.39 0.40 0.41", "r²SCAN, half a hole": "0.00 0.00 0.00 0.00 0.00 0.02 0.04 0.08 0.13 0.19 0.32 0.54 0.78 0.92 0.94 0.90 1.01 1.14 1.13 1.20 1.21 1.15 0.98 0.84 0.81 0.78 0.69 0.54 0.43 0.39 0.39 0.38 0.38 0.36 0.30 0.30 0.36 0.41 0.43 0.45 0.46", "LAK, whole hole": "0.00 0.00 0.00 0.00 0.00 0.00 0.02 0.05 0.11 0.20 0.35 0.64 0.92 1.04 1.08 1.00 0.91 0.93 0.88 0.88 0.91 0.84 0.77 0.65 0.55 0.50 0.45 0.40 0.32 0.27 0.27 0.28 0.28 0.30 0.29 0.26 0.29 0.35 0.39 0.40 0.41"}, "peaks_in_eV_(and_Mb)": {"r²SCAN, whole hole": "535.1 (1.11), 537.9 (0.99)", "r²SCAN, half a hole": "534.8 (0.95), 537.8 (1.22)", "LAK, whole hole": "535.0 (1.08), 537.9 (0.92), 544.6 (0.30)"}, "edge_eV": {"r²SCAN, whole hole": 532.76, "r²SCAN, half a hole": 532.76, "LAK, whole hole": 532.73}, "mean_energy_eV": {"r²SCAN, whole hole": 538.61, "r²SCAN, half a hole": 538.95, "LAK, whole hole": 538.59}}, "absorption_with_the_defect": {"cross-section_in_Mb_at_every_0.5_eV_from_528_eV": {"r²SCAN, whole hole": "0.00 0.00 0.00 0.00 0.00 0.00 0.01 0.03 0.10 0.24 0.40 0.70 1.04 1.20 1.29 1.19 0.96 0.82 0.70 0.61 0.72 0.83 0.74 0.63 0.56 0.51 0.47 0.43 0.37 0.34 0.34 0.36 0.35 0.34 0.35 0.33 0.29 0.29 0.31 0.35 0.39", "r²SCAN, half a hole": "0.00 0.00 0.00 0.00 0.00 0.01 0.03 0.08 0.16 0.24 0.37 0.60 0.87 1.10 1.21 1.18 1.13 1.08 0.90 0.88 1.04 1.01 0.87 0.78 0.73 0.70 0.65 0.55 0.47 0.44 0.45 0.44 0.43 0.43 0.40 0.35 0.33 0.34 0.38 0.41 0.43", "LAK, whole hole": "0.00 0.00 0.00 0.00 0.00 0.00 0.01 0.04 0.12 0.26 0.44 0.75 1.04 1.18 1.24 1.11 0.91 0.77 0.65 0.58 0.70 0.80 0.71 0.61 0.55 0.49 0.45 0.40 0.36 0.33 0.32 0.34 0.34 0.32 0.33 0.32 0.29 0.29 0.31 0.36 0.40"}, "peaks_in_eV_(and_Mb)": {"r²SCAN, whole hole": "535.0 (1.29), 538.5 (0.83)", "r²SCAN, half a hole": "535.1 (1.22), 538.2 (1.06)", "LAK, whole hole": "534.9 (1.24), 538.4 (0.80)"}, "edge_eV": {"r²SCAN, whole hole": 532.55, "r²SCAN, half a hole": 532.57, "LAK, whole hole": 532.48}, "mean_energy_eV": {"r²SCAN, whole hole": 538.52, "r²SCAN, half a hole": 538.81, "LAK, whole hole": 538.49}}, "change_from_the_perfect_film_eV": {"edge": {"r²SCAN, whole hole": -0.22, "r²SCAN, half a hole": -0.19, "LAK, whole hole": -0.26}, "mean energy": {"r²SCAN, whole hole": -0.09, "r²SCAN, half a hole": -0.14, "LAK, whole hole": -0.1}}, "run_times": ["r²SCAN ground state, with core levels and field gradients, in VASP, 2 runs (167 to 168 atoms): 600 to 664 s each on 16 vCPUs (AMD EPYC, Intel Xeon).", "r²SCAN single point with a core hole, and its absorption at that density, in VASP, 2 runs (167 to 168 atoms): 1,538 to 2,293 s each on 16 vCPUs (AMD EPYC).", "r²SCAN single point with half a core hole, and its absorption at that density, in VASP, 2 runs (167 to 168 atoms): 2,161 to 2,358 s each on 16 vCPUs (AMD EPYC).", "LAK single point with a core hole, and its absorption at that density, in VASP, 2 runs (167 to 168 atoms): 1,842 to 2,449 s each on 16 vCPUs (AMD EPYC).", "LAK ground state, with core levels and field gradients, in VASP, 2 runs (167 to 168 atoms): 585 to 1,365 s each on 16 vCPUs (AMD EPYC)."]}